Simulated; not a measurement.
{"formula": "MoFeAs2", "space_group": "Pmc2_1", "property": "orbital make-up of the electronic states", "method": {"name": "r²SCAN, with Löwdin's projections of the states", "program": "our DFT code", "known_error": "In our tests on 61 crystals, our DFT code and VASP agreed within 0.05 eV on a centre and 1 point on a share nine times in ten, but another choice of orbitals often changes a share by 10 to 60% of itself, and typically moves a centre by 0.1 eV, or by 0.3 for an early metal's d and 0.7 for a metal's p."}, "notes": ["Our DFT code projects the states on free atoms' orbitals, made orthogonal by Löwdin's method, and our own script averages over energy, so counts and shares are approximate.", "A shell's centre is the mean energy of the middle 80% of its filled states, over all its element's atoms, and its marks are the means around their 10% and 90% points. Its count includes its share of the bonds, so a formally empty shell has one too.", "Energies are from the Fermi level, and states are counted down to −12 eV, or −17 for Mo 4d, As 4s and As 4p. A shell may have gaps between its marks, so its centre is a mean and needn't be a level. Weight in a distant band can pull a mark far out, and the centre too.", "Densities of states are of both spins, and are converged to about 5%, except beside narrow peaks and in dips. Those at the Fermi level are averaged over about 0.1 eV, so beside a steep edge they take in its tail.", "The rest of the states lies in shells that aren't named, such as most elements' outer s, or in no orbital, as between the atoms. Most metals' empty p shells aren't projected on, so their neighbours' counts and shares take in part of that weight.", "The remaining notes are on the crystal's structure and ground state.", "r²SCAN puts the magnetic metals Cr, Fe and Co too low in energy beside many of their compounds, so one that has been made can seem unstable, most of all where that element is among its competing phases.", "r²SCAN can give a metal moments that are too large, or that the real one lacks, and can choose the wrong order."], "structure": {"cell": {"a": 3.38, "b": 6.21, "c": 5.859}, "sites": [["Mo", "2a", 0, 0.0658, 0], ["Fe", "2b", 0.5, 0.4341, 0.0188], ["As", "2a", 0, 0.3321, 0.317], ["As", "2b", 0.5, 0.1851, 0.6967]], "relaxed_in": "r²SCAN", "starting_structure": "a calculated one from the Alexandria database"}, "values": {"filled_shells": {"Mo 4d": {"electrons_per_atom": 5.5, "centre_eV": -2.88, "lower_mark_eV": -7.2, "upper_mark_eV": -0.6}, "Fe 3d": {"electrons_per_atom": 6.8, "centre_eV": -2.86, "lower_mark_eV": -4.9, "upper_mark_eV": -0.8}, "As 4s": {"electrons_per_atom": 1.6, "centre_eV": -11.98, "lower_mark_eV": -13.6, "upper_mark_eV": -7.4}, "As 4p": {"electrons_per_atom": 3.5, "centre_eV": -4.41, "lower_mark_eV": -7.0, "upper_mark_eV": -1.9}}, "states_at_the_fermi_level_per_eV_per_atom": 0.52, "mean_states_per_eV_per_atom_in_ranges_from_the_fermi_level": {"−1.5 to 0 eV": 0.6, "−0.3 to 0 eV": 0.52, "0 to 0.3 eV": 0.62, "0 to 1.5 eV": 0.75}, "shares_at_the_fermi_level_percent": {"Mo 4d": 45, "Fe 3d": 37, "As 4p": 12, "As 4s": 2, "the rest": 4}, "states_at_the_fermi_level_per_eV_per_atom_of_its_element": {"Mo 4d": 0.94, "Fe 3d": 0.76, "As 4s": 0.022, "As 4p": 0.12}}, "ground_state": {"method": "r²SCAN", "program": "our DFT code", "energy_above_hull_meV_per_atom": 70, "magnetic_order": "ferromagnetic"}, "notes_on_the_results": {"notes": ["Within 1.5 eV of the Fermi level the density of states, per eV and atom and averaged over about 0.1 eV, is highest (0.98) at +0.65 eV. Within 1.5 eV of the Fermi level it is lowest (0.51) at −0.05 eV."]}, "run_times": {"this_property": ["Our DFT code, r²SCAN single point with density of states (8 atoms, 396 k-points, 2,299-point k-mesh for the density of states, spin-polarised): 2.4 min on 16 vCPUs (Intel Xeon)."]}}